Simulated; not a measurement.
{"formula": "InAl11O17", "space_group": "P6_3/mmc", "property": "surface energy and band edges", "of": {"face": "(0 0 0 1)", "termination": "half a plane of InO, with Al at 1.71 Å beneath it as cut"}, "method": {"name": "r²SCAN on a slab, with HSE06 for the band edges that are marked so", "program": "dft", "known_error": "In our tests on ten faces, ionisation energies were on average 0.4 eV off in HSE06 and 0.8 in r²SCAN, and up to 1.1 and 1.7 too low (MgO), and seven faces' affinities 0.3 and 0.4 eV off on average, and up to 0.9 and 1.2; the surface energy is untested."}, "notes": ["The cut parts groups that share a corner in the crystal, and leaves the bridging O on only one of them. Such a face may bond again in a way that wasn't found, and lie much lower.", "The band edges are the crystal's own, and leave out the face's states in the gap.", "The cut leaves half of one plane on each side, and a face that ends in a whole plane can have very different values.", "The cut breaks 18.4 In–O (2.91 to 3.23 Å) and 3.7 Al–O (1.71 Å) bonds per nm², for the two new faces together.", "The slab is bare and stoichiometric. A learned potential (PET-OMat) chose its cut and starting positions, from which r²SCAN relaxed it, with its middle held. A reconstruction may have been missed.", "The remaining notes are on the crystal's structure and ground state.", "The gap in r²SCAN is typically 20 to 30% too narrow, by our tests."], "caution": "Some of these results are doubtful; see the notes after them.", "values": {"surface_energy_J_per_m2": 1.09, "ionisation_energy_eV": 5.86, "electron_affinity_eV": 1.8, "ionisation_energy_hse06_eV": 6.17, "electron_affinity_hse06_eV": 1.43, "gap_at_face_eV": 3.56, "empty_surface_states_below_conduction_bottom_eV": 0.49, "tensile_surface_stress_averaged_over_directions_N_per_m": -0.8, "outer_atoms_move_out_from_slab_middle_A": {"O": 0.04, "In": 2.0}}, "structure": {"cell": {"a": 5.597, "c": 22.855}, "sites": [["In", "2c", "1/3", "2/3", 0.25], ["Al", "2a", 0, 0, 0], ["Al", "4f", "1/3", "2/3", 0.5247], ["Al", "4f", "1/3", "2/3", 0.6752], ["Al", "12k", 0.1673, 0.3346, 0.1053], ["O", "2d", "1/3", "2/3", 0.75], ["O", "4e", 0, 0, 0.1396], ["O", "4f", "1/3", "2/3", 0.0548], ["O", "12k", 0.157, 0.314, 0.5491], ["O", "12k", 0.4985, 0.997, 0.1436]], "relaxed_in": "r²SCAN", "starting_structure": "a calculated one from the Materials Project", "slab": {"atoms": 232, "thickness_A": 45.7, "surface_cell": {"a": 5.6, "b": 9.69, "gamma": 90.0}}}, "ground_state": {"method": "r²SCAN", "program": "dft", "energy_above_hull_meV_per_atom": 38, "magnetic_order": "none"}, "notes_on_the_results": {"notes": ["Relaxing moves In atoms by up to 3.6 Å, so the values are of a face that has rearranged, and may no longer end as it was cut."]}, "run_times": {"this_property": ["The learned potential PET-OMat, first guess at the structure, which DFT may not use (58 atoms): 18 s on 4 vCPUs (AMD EPYC).", "The learned potential PET-OMat, screening and relaxations of candidate slabs, 6 runs: from 9 s (at most 128 atoms) to 20 min (at most 200 atoms, 5 faces) on 16 vCPUs, summing to 51 min.", "r²SCAN single point, 17 runs: from 23 s (174 atoms, 3 k-points, cell with vacuum) to 27 min (290 atoms, 30 k-points, cell with vacuum) on 16 vCPUs (AMD EPYC), summing to 1.9 h.", "r²SCAN single point, 2 runs (58 atoms): 45 s (20 k-points) and 45 s (24 k-points) on 4 vCPUs.", "r²SCAN relaxation in a fixed cell, 7 runs (cell with vacuum): from 45 s (174 atoms, 3 k-points, 7 steps) to 17 min (290 atoms, 14 k-points, 8 steps) on 16 vCPUs (AMD EPYC), summing to 29 min.", "r²SCAN single point with band energies, 2 runs (cell with vacuum): 3.5 min (290 atoms, 4 k-points, bands at 13 k-points) and 5.3 min (232 atoms, 12 k-points, bands at 18 k-points) on 16 vCPUs (AMD EPYC).", "r²SCAN single point with band energies (58 atoms, 16 k-points, bands at 1 k-point): 16 s on 4 vCPUs (AMD EPYC).", "HSE06 single point with band energies (58 atoms, 16 k-points, bands at 1 k-point): 41 s on 16 vCPUs (AMD EPYC).", "HSE06 single point, 2 runs (cell with vacuum): 3.1 min (116 atoms, 6 k-points) and 3.2 min (174 atoms, 3 k-points) on 16 vCPUs (AMD EPYC).", "Together these used 57 vCPU-hours.", "These runs were for 5 cuts of its faces together."]}}